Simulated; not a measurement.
{"formula": "Y2NbIr3", "space_group": "P6_3/mmc", "property": "relaxed structure and formation energy", "method": {"name": "r²SCAN", "program": "dft", "known_error": "On alloys and other crystals with few anions or none in our tests, it missed measured formation enthalpies by 0.05 eV per atom and volumes by 1.5% on average. Its competing phases and elements may have used any of our builds. Put on one zero, their energies agreed within 0.13 meV per atom in nine of ten, but about one magnetic run in fifty ended in another state."}, "notes": ["A learned potential took the relaxation's first steps, and DFT finished it. No distortion of lower symmetry was looked for, except any that an order of spins or orbitals brings, so the crystal may be unstable against one.", "The values with spin–orbit coupling rest on a further run, with no atom moved. All the others leave it out.", "The hull is built from a list of measured and predicted phases of these elements, in the same method. Most of those were relaxed by a learned potential and then loosely by DFT, which in a few left the potential's cell as it was.", "In our tests the cohesive energies of 22 transition metals missed by 0.4 eV per atom on average, and a compound carries its elements' errors in proportion.", "The states at the Fermi level are averaged over about 0.1 eV.", "The formation energy is relative to hcp Y (ferromagnetic in r²SCAN, unlike the real metal; the moments lower that metal by about 40 meV per Y atom), bcc Nb and fcc Ir.", "Our list of phases has no other structure of this formula, so none was compared."], "values": {"formation_energy_eV_per_atom": -0.868, "energy_above_hull_meV_per_atom": 0, "cohesive_energy_eV_per_atom": 6.87, "band_gap_eV": 0.0, "states_at_fermi_level_per_eV_per_atom": 0.66, "unenhanced_sommerfeld_coefficient_mJ_per_K2_per_mol_of_atoms": 1.55, "density_g_per_cm3": 12.52, "volume_Å3_per_atom": 18.73, "magnetic_order": "none", "formation_energy_with_spin_orbit_eV_per_atom": -0.87, "band_gap_with_spin_orbit_eV": 0.0, "states_at_fermi_level_with_spin_orbit_per_eV_per_atom": 0.69, "dimensions_of_bonding": 3, "is_polar": false, "nearest_neighbours_Å": {"Nb–Ir": 2.66, "Y–Ir": 3.02}, "neighbours": {"Y": "9 Ir (3 at 3.02 and 6 at 3.20 Å), 4 Y (1 at 3.09 and 3 at 3.40 Å) and 3 Nb at 3.28 Å", "Nb": "6 Ir at 2.66 Å and 6 Y at 3.28 Å [icosahedron]", "Ir": "2 Nb at 2.66 Å, 4 Ir (2 at 2.70 and 2 at 2.90 Å) and 6 Y (2 at 3.02 and 4 at 3.20 Å) [icosahedron]"}, "lowest_mixture_of_other_formulas": [{"formula": "YIr2", "space_group": "Fd-3m", "share_of_atoms": 0.467, "formation_energy_eV_per_atom": -0.872, "structure_is_from": "the Materials Project"}, {"formula": "Y4Ir3", "space_group": "R-3m", "share_of_atoms": 0.311, "formation_energy_eV_per_atom": -0.859, "structure_is_from": "Alexandria"}, {"formula": "Nb3Ir", "space_group": "Pm-3n", "share_of_atoms": 0.222, "formation_energy_eV_per_atom": -0.487, "structure_is_from": "the Materials Project"}], "energy_above_that_mixture_meV_per_atom": -85}, "structure": {"cell": {"a": 5.607, "c": 8.258}, "sites": [["Y", "4f", "1/3", "2/3", 0.0629], ["Nb", "2a", 0, 0, 0], ["Ir", "6h", 0.8274, 0.6548, 0.25]], "relaxed_in": "r²SCAN", "before_relaxation": {"source": "a guess, made by putting other elements into another crystal's structure, and relaxing or resizing it with learned potentials", "space_group": "P6_3/mmc", "cell": {"a": 5.612, "c": 8.243}, "sites": [["Y", "4f", "1/3", "2/3", 0.0655], ["Nb", "2a", 0, 0, 0], ["Ir", "6h", 0.8261, 0.6522, 0.25]]}}, "notes_on_the_results": {"notes": ["The relaxed crystal is itself among the listed phases, one built by analogy with a form of Y₂MnIr₃.", "No lower state came from starting with parallel or opposed spins."]}, "run_times": {"relaxation_and_ground_state": ["The learned potential PET-MAD, first guess at the structure, which DFT may not use (12 atoms): 16 s on 4 vCPUs (Intel Xeon).", "r²SCAN single point, 9 runs (12 atoms): from 8 s (245 k-points, light settings) to 25 s (245 k-points, spin-polarised, light settings) on 4 vCPUs (AMD EPYC), summing to 2.4 min.", "r²SCAN single point, 3 runs (24 atoms, spin-polarised, light settings): from 25 s to 32 s (both of those: 120 k-points) on 16 vCPUs (AMD EPYC), summing to 87 s.", "r²SCAN relaxation (12 atoms, 245 k-points, 6 steps): 10 s on 16 vCPUs (AMD EPYC).", "r²SCAN single point with band energies (12 atoms, 245 k-points, bands at 95 k-points): 11 s on 16 vCPUs (AMD EPYC).", "r²SCAN single point with density of states (12 atoms, 100 k-points, 800-point k-mesh for the density of states): 21 s on 4 vCPUs (AMD EPYC).", "r²SCAN+SOC single point with density of states (12 atoms, 100 k-points, 800-point k-mesh for the density of states): 23 s on 16 vCPUs (AMD EPYC).", "Together these used 47 vCPU-minutes."]}}